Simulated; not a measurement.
{"formula": "NaLiZn2Cl6", "space_group": "C2/c", "property": "Bader charges", "method": {"name": "r²SCAN+rVV10, with Bader's analysis of the density", "program": "our DFT code", "known_error": "In our tests on over 100 crystals, our DFT code's and VASP's mean charges of an element differed by 0.01 e in the median, and by about 0.3 e at most, in perchlorates, where our DFT code's match a calculation with all the electrons."}, "notes": ["Sites are numbered by element in the order of the structure's list, and are given only where an element's atoms differ by 0.05 e or more.", "A Bader charge is not an oxidation state: in a salt it's usually smaller, and in an alloy it also counts how the atoms share the space.", "Our own script averages the atoms' charges, and gives any maximum of the density on a bond between two like atoms of a non-metal or metalloid to those atoms.", "The remaining notes are on the crystal's structure and ground state.", "The gap of a halide in r²SCAN+rVV10 is typically 25 to 35% too narrow, by our tests."], "caution": "The crystal's structure or ground state is in some doubt; see the notes after the results.", "values": {"mean_charges_e": {"Na": 0.88, "Li": 0.92, "Zn": 1.19, "Cl": -0.7}, "charges_of_unlike_sites_e": {"Cl1": -0.73, "Cl2": -0.71, "Cl3": -0.65}, "mean_basin_volumes_Å3": {"Na": 8.7, "Li": 3.8, "Zn": 12.6, "Cl": 31.0}}, "structure": {"cell": {"a": 12.234, "b": 11.495, "c": 6.477, "beta": 100.4}, "sites": [["Na", "4e", 0, 0.0928, 0.25], ["Li", "4e", 0, 0.7374, 0.25], ["Zn", "8f", 0.1914, 0.4108, 0.2875], ["Cl", "8f", 0.1216, 0.0936, 0.6429], ["Cl", "8f", 0.1198, 0.2589, 0.0992], ["Cl", "8f", 0.1321, 0.4203, 0.6078]], "relaxed_in": "r²SCAN+rVV10", "starting_structure": "a calculated one from the Alexandria database"}, "ground_state": {"method": "r²SCAN+rVV10", "program": "our DFT code", "energy_above_hull_meV_per_atom": 14, "magnetic_order": "none"}, "notes_on_the_results": {"notes": ["The remaining notes are on the crystal's structure and ground state.", "The crystal's relaxation moved far from the starting structure."]}, "run_times": {"this_property": ["Our DFT code, r²SCAN+rVV10 single point with Bader charges (20 atoms, 90 k-points): 17 s on 16 vCPUs (Intel Xeon)."]}}